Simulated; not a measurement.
{"formula": "In2Se2.889O0.111", "space_group": "P6_1", "property": "random alloy", "of": {"alloy": "In2(Se1-xOx)3", "x": 0.037}, "method": {"name": "r²SCAN+rVV10 on a special quasirandom cell of 90 atoms, at 0 K and without the entropy of mixing; the gap is HSE06's without spin–orbit coupling, self-consistent on one k-point, plus what a dense mesh adds in the end members, and with degenerate band edges averaged", "program": "The DFT code, and icet 4.0 for the arrangement", "known_error": "In our tests on 150 semiconductors to which it gave 1 to 4 eV, HSE06 missed the measured gap by 0.3 eV on average, and was up to about 1 eV too narrow in ionic ones."}, "notes": ["In our tests two codes' mixing energies differed by up to 1.3 meV per atom, which here would be 0.06 eV in the interaction parameter.", "The cell holds only 2 O atoms, so it is a rough stand-in for a random alloy.", "The distances are means over each shared site's 3 nearest atoms.", "O could take 3 kinds of site, and which it prefers wasn't sought.", "The formation energy is relative to fcc In, trigonal Se and O₂ molecules."], "structure": {"cell": {"a": 7.162, "c": 19.18}, "sites": [["In", "6a", 0.0094, 0.3118, 0], ["In", "6a", 0.0188, 0.671, 0.1391], [{"Se": 0.963, "O": 0.037}, "6a", 0.0319, 0.6638, 0.3508], [{"Se": 0.963, "O": 0.037}, "6a", 0.0363, 0.6898, 0.0035], [{"Se": 0.963, "O": 0.037}, "6a", 0.0693, 0.344, 0.1451]], "relaxed_in": "r²SCAN+rVV10", "starting_structure": "one between the relaxed In2Se3 and In2O3, both begun in the structure of In2Se3, which is a measured one from the Crystallography Open Database"}, "values": {"band_gap_eV": 1.88, "band_gap_with_spin_orbit_eV": 1.81, "gap_type": "direct", "valence_top_at": "Γ", "conduction_bottom_at": "Γ", "bowing_at_this_x_eV": null, "end_members_gaps_in_this_structure_eV": {"In2Se3": 1.95}, "mixing_energy_meV_per_atom": 6.1, "interaction_parameter_eV_per_shared_site": 0.284, "formation_energy_eV_per_atom": -0.697, "density_g_per_cm3": 5.37, "volume_Å3_per_atom": 28.4, "volume_above_vegards_law_percent": -0.1, "mean_nearest_neighbour_distances_Å": {"In–Se": 2.67, "In–O": 2.13}}, "ground_state": {"method": "r²SCAN+rVV10", "program": "dft", "energy_above_hull_meV_per_atom": 22}, "notes_on_the_results": {"notes": ["The gap with spin–orbit coupling is HSE06's, less the 0.07 eV that the coupling takes from r²SCAN+rVV10's gap in this cell.", "The bowing has no value, since the end members' structures differ too much. Taken as they stand, the gaps would give 2.93 eV.", "That figure is of the gap at Γ, which is 1.95 eV in In2Se3 and 2.92 in In2O3.", "In the form that it relaxes to, In2O3 has a gap of 2.86 eV.", "In2O3 keeps this space group, but differs much from In2Se3 in its atoms' places or its cell's shape, and the mixing energy and Vegard's law are taken from that form.", "Among measured and predicted phases the hull is of In2Se3 (I4_1/amd) and In2O3 (Ia-3), and lies 16 meV per atom below those end members.", "The structure is the supercell's average, in In2Se3's symmetry, and the atoms lie up to 0.88 Å from its sites. A learned potential took the relaxation's first steps, and DFT finished it."]}, "run_times": {"this_property": ["r²SCAN+rVV10 single point, 2 runs (30 atoms): 20 s (54 k-points) and 23 s (32 k-points, spin-polarised) on 16 vCPUs (AMD EPYC).", "r²SCAN+rVV10 relaxation (30 atoms, 32 k-points, 5 steps): 28 s on 16 vCPUs (AMD EPYC).", "r²SCAN+rVV10 single point with band energies, 2 runs (30 atoms, 32 k-points): 17 s (bands at 3 k-points) and 31 s (bands at 30 k-points) on 16 vCPUs (AMD EPYC).", "The learned potential PET-MAD, first guess at the structure, which DFT may not use (30 atoms): 13 s on 4 vCPUs (AMD EPYC).", "r²SCAN+rVV10 single point, 3 runs (30 atoms): from 12 s (50 k-points, spin-polarised) to 14 s (32 k-points, spin-polarised) on 16 vCPUs (AMD EPYC), summing to 39 s.", "r²SCAN+rVV10 single point, 2 runs (30 atoms, 24 k-points): 41 to 84 s each on 4 vCPUs (AMD EPYC).", "r²SCAN+rVV10 relaxation, 4 runs: from 10 s (30 atoms, 32 k-points, 2 steps) to 3.5 min (90 atoms, 2×2×2 k-mesh, 6 steps) on 16 vCPUs (AMD EPYC), summing to 4.3 min.", "r²SCAN+rVV10 single point with band energies, 3 runs: from 14 s (30 atoms, 32 k-points, bands at 17 k-points) to 36 s (90 atoms, 1 k-point, bands at 1 k-point) on 16 vCPUs (AMD EPYC), summing to 80 s.", "r²SCAN+rVV10 single point with band energies, 2 runs (30 atoms, 3 k-points, bands at 2 k-points): 17 to 31 s each on 4 vCPUs (AMD EPYC).", "The learned potential PET-MAD, relaxations of the shaken end members, with the choice of their supercell (90 atoms): 72 s on 4 vCPUs (AMD EPYC).", "HSE06 single point with band energies (30 atoms, 18 k-points, bands at 2 k-points): 1.7 min on 32 vCPUs (AMD EPYC).", "HSE06 single point with band energies, 3 runs (30 atoms, bands at 2 k-points): from 63 s to 2.6 min (both of those: 3 k-points) on 16 vCPUs (AMD EPYC), summing to 5.0 min.", "icet and the learned potential PET-MAD, search for a special quasirandom structure, and its relaxation to start DFT from (90 atoms): 87 s on 4 vCPUs (AMD EPYC).", "r²SCAN+rVV10+SOC single point with band energies, 3 runs: from 14 s (30 atoms, 3 k-points, bands at 2 k-points) to 2.0 min (90 atoms, 1 k-point, bands at 1 k-point) on 16 vCPUs (AMD EPYC), summing to 2.9 min.", "HSE06 single point with unfolded bands (90 atoms, 1 k-point, bands at 1 k-point): 32 min on 32 vCPUs (AMD EPYC).", "Together these used 23 vCPU-hours.", "Its runs, timed or not, include those on its pure end members."]}}